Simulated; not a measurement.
{"material": "K(110) on Ti-ended Ti₂SnC(0001) (211 MAX structure)", "family": "metal films on conducting carbides and nitrides", "design": {"metal": "K(110)", "substrate": "Ti2SnC(0001):Ti"}, "interface": "K(110) on Ti-ended Ti₂SnC(0001) (211 MAX structure)", "metal_structure": "bcc", "model": "A clean film on a clean face, at 0 K. It is strained to a common cell with at least six of its atoms to a layer, and never to a smaller one or a multiple of that, even where the two lattices match, so it usually meets the face at many different sites. The work of adhesion is the work to part them, or twice the metal's surface energy if that is less. The contact angle follows from it by the Young–Dupré equation.", "method": "r²SCAN+rVV10 with PAW at 450 eV, in the DFT code. The learned potential PET-MAD searched for the face's reconstruction and the film's placing, and DFT relaxed the lowest that it found, with the ceramic's lower half held and the film's outer layers rigid. There is no dipole correction. Each material's crystal and surface energy, and an insulator's band edges, were calculated once beforehand, and aren't among this design's timed runs.", "check_against_measurements": {"summary": "The work of adhesion was compared with published wetting, mostly read at second hand (Samsonov 1980, Xiao 1996, Nicholas 1998, Frage 2002, and others). Nearly all is of liquid drops, whose works were divided by 0.78, the median ratio of the liquids' measured tensions to the calculated surface energies. Only six pairs on these crystals were scored, too few for a verdict. Changes between Ag, Cu, Co and Ni on TiN were 0.89 J/m² off, against 1.68 for predicting none. The one change of substrate was 2.7 J/m² off, against a single doubtful angle for Co on ZrN, so the least change is supported only for a change of metal. On TiN and TiC, Ag, Cu, Co and Sn came out 0.5 to 1.2 J/m² too high. Pairs that reacted in the laboratory or were disputed were left out, though some are allowed here, such as Co on TiC. The angle was not scored, and the height is unchecked. Those six are all on the rock salt structure. Two that were found later, Cu on Mo₂C and Ag on Ti₂SnC, were missed by 0.1 and 0.2 J/m². The second was calculated to wet fully, so its value is just twice silver's surface energy. The other structures are unchecked, as are films of Sb, Bi and compounds.", "properties": {"work of adhesion": {"bar": "missed, with an error in a change of 1.30 J/m² where at most 0.45 was allowed, on 4 independent changes where 8 were needed", "least_change_taken_as_resolved": "1.5 J/m²"}}}, "warnings": ["This face's ending names its highest atoms, or an ionic crystal's highest cation, which needn't make up its whole outer plane."], "caution": "Some of these results are doubtful; see the notes after them.", "work_of_adhesion_J_per_m2": 0.26, "work_to_part_J_per_m2": 1.13, "work_to_part_before_sides_relax_J_per_m2": 1.13, "work_to_part_by_PET_MAD_J_per_m2": 0.73, "given_back_as_sides_relax_J_per_m2": {"film": 0.0, "ceramic": 0.0}, "contact_angle_degrees": 0, "metal_surface_energy_J_per_m2": 0.13, "ceramic_surface_energy_mean_of_both_faces_J_per_m2": 2.21, "first_layer_above_highest_ceramic_atom_angstrom": 3.33, "first_layer_to_nearest_ceramic_atom": {"K–Ti": {"least_angstrom": 3.44, "mean_angstrom": 3.6, "film_atoms": 6, "film_atoms_near_the_least": 6, "near_means_within_angstrom": 0.35}, "K–C": {"least_angstrom": 4.42, "mean_angstrom": 4.56, "film_atoms": 6, "film_atoms_near_the_least": 6, "near_means_within_angstrom": 0.35}, "K–Sn": {"least_angstrom": 7.91, "mean_angstrom": 7.98, "film_atoms": 6, "film_atoms_near_the_least": 6, "near_means_within_angstrom": 0.35}}, "in_the_top_angstrom_of_a_cell_of_the_bare_face": "1 Ti", "area_angstrom2": 112.1, "film_principal_strains": [0.0032, -0.0626], "angle_as_laid_between_film_shortest_in_plane_bond_and_face_shortest_repeat_degrees": 12.2, "k_mesh": [3, 2, 1], "crystals": ["Ti₂SnC is indexed in P63/mmc, with a = 3.156 Å, c = 13.692 Å, as DFT relaxed it. It started from the Materials Project's entry mp-3871, which PET-MAD relaxed first."], "structure_relaxed_by_PET_MAD": {"cell_angstrom": [[6.312, 5.467, 0.0], [-11.046, 8.2, 0.0], [0.0, 0.0, 37.464]], "elements": ["Ti", "Ti", "Ti", "Ti", "Ti", "Ti", "Ti", "Ti", "Ti", "Ti", "Ti", "Ti", "Ti", "C", "C", "C", "C", "C", "C", "C", "C", "C", "C", "C", "C", "C", "Ti", "Ti", "Ti", "Ti", "Ti", "Ti", "Ti", "Ti", "Ti", "Ti", "Ti", "Ti", "Ti", "Sn", "Sn", "Sn", "Sn", "Sn", "Sn", "Sn", "Sn", "Sn", "Sn", "Sn", "Sn", "Sn", "Ti", "Ti", "Ti", "Ti", "Ti", "Ti", "Ti", "Ti", "Ti", "Ti", "Ti", "Ti", "Ti", "C", "C", "C", "C", "C", "C", "C", "C", "C", "C", "C", "C", "C", "Ti", "Ti", "Ti", "Ti", "Ti", "Ti", "Ti", "Ti", "Ti", "Ti", "Ti", "Ti", "Ti", "Sn", "Sn", "Sn", "Sn", "Sn", "Sn", "Sn", "Sn", "Sn", "Sn", "Sn", "Sn", "Sn", "K", "K", "K", "K", "K", "K", "K", "K", "K", "K", "K", "K", "K", "K", "K", "K", "K", "K", "K", "K", "K", "K", "K", "K"], "positions_angstrom": [[-7.892, 6.38, 17.124], [-6.324, 9.118, 17.127], [-0.003, 9.097, 17.106], [-4.722, 6.387, 17.124], [-3.139, 9.107, 17.118], [-3.161, 3.661, 17.121], [-1.585, 6.376, 17.045], [4.74, 6.372, 17.131], [-0.002, 3.664, 17.134], [1.583, 6.381, 17.128], [-4.744, 11.839, 17.129], [-9.463, 9.139, 17.108], [3.166, 3.649, 17.052], [-7.892, 8.2, 15.99], [-6.298, 10.928, 15.963], [-6.308, 5.471, 15.992], [-4.731, 8.204, 15.991], [-3.153, 10.937, 15.988], [-3.168, 5.464, 15.955], [-1.573, 8.209, 15.956], [-1.571, 2.738, 15.999], [0.018, 5.464, 15.973], [1.584, 8.196, 15.977], [-11.043, 8.201, 15.993], [1.566, 2.746, 15.971], [3.161, 5.486, 15.975], [-6.309, 7.293, 14.91], [-4.724, 10.02, 14.902], [-4.742, 4.556, 14.896], [-3.16, 7.297, 14.884], [-1.572, 10.035, 14.896], [-1.573, 4.552, 14.893], [0.009, 7.287, 14.884], [-0.004, 1.826, 14.903], [1.586, 4.564, 14.887], [3.169, 7.303, 14.903], [-9.47, 7.294, 14.906], [-7.891, 10.022, 14.89], [4.743, 4.566, 14.892], [-7.888, 6.378, 12.557], [-6.308, 9.105, 12.556], [0.001, 9.108, 12.552], [-4.736, 6.374, 12.554], [-3.152, 9.11, 12.552], [-3.154, 3.641, 12.554], [-1.576, 6.371, 12.549], [4.738, 6.377, 12.554], [0.004, 3.639, 12.554], [1.586, 6.376, 12.553], [-4.729, 11.84, 12.556], [-9.469, 9.106, 12.556], [3.162, 3.64, 12.55], [-6.312, 7.289, 10.214], [-4.734, 10.022, 10.214], [-4.734, 4.556, 10.214], [-3.156, 7.289, 10.214], [-1.578, 10.022, 10.214], [-1.578, 4.556, 10.214], [0.0, 7.289, 10.214], [0.0, 1.822, 10.214], [1.578, 4.556, 10.214], [3.156, 7.289, 10.214], [-9.468, 7.289, 10.214], [-7.89, 10.022, 10.214], [4.734, 4.556, 10.214], [-7.891, 8.2, 9.098], [-6.312, 10.933, 9.098], [-6.312, 5.467, 9.098], [-4.734, 8.2, 9.098], [-3.156, 10.933, 9.098], [-3.156, 5.467, 9.098], [-1.578, 8.2, 9.098], [-1.578, 2.733, 9.098], [-0.0, 5.467, 9.098], [1.578, 8.2, 9.098], [6.312, 5.467, 9.098], [1.578, 2.733, 9.098], [3.156, 5.467, 9.098], [-7.89, 6.378, 7.999], [-6.312, 9.111, 7.999], [0.0, 9.111, 7.999], [-4.734, 6.378, 7.999], [-3.156, 9.111, 7.999], [-3.156, 3.644, 7.999], [-1.578, 6.378, 7.999], [4.734, 6.378, 7.999], [0.0, 3.644, 7.999], [1.578, 6.378, 7.999], [-4.734, 11.844, 7.999], [-9.468, 9.111, 7.999], [3.156, 3.644, 7.999], [-6.307, 7.286, 5.5], [-4.729, 10.019, 5.5], [-4.729, 4.552, 5.5], [-3.151, 7.286, 5.5], [-1.573, 10.019, 5.5], [-1.573, 4.552, 5.5], [0.005, 7.286, 5.5], [0.005, 1.819, 5.5], [1.583, 4.552, 5.5], [3.161, 7.286, 5.5], [-9.463, 7.286, 5.5], [-7.885, 10.019, 5.5], [4.739, 4.552, 5.5], [3.948, 7.847, 20.525], [8.839, 9.152, 20.391], [0.216, 10.658, 20.439], [5.379, 11.973, 20.366], [-3.407, 13.273, 20.44], [1.58, 14.663, 20.51], [6.46, 8.605, 24.429], [5.089, 4.528, 24.357], [2.743, 11.32, 24.384], [1.375, 7.218, 24.397], [-0.923, 14.061, 24.416], [-2.276, 9.984, 24.382], [3.929, 7.856, 28.216], [8.926, 9.222, 28.216], [0.247, 10.589, 28.216], [5.244, 11.956, 28.216], [-3.435, 13.322, 28.216], [1.562, 14.689, 28.216], [6.428, 8.539, 31.964], [5.112, 4.439, 31.964], [2.745, 11.272, 31.964], [1.43, 7.172, 31.964], [-0.937, 14.006, 31.964], [-2.252, 9.906, 31.964]]}, "structure_relaxed_by_DFT": {"cell_angstrom": [[6.312, 5.467, 0.0], [-11.046, 8.2, 0.0], [0.0, 0.0, 37.464]], "elements": ["Ti", "Ti", "Ti", "Ti", "Ti", "Ti", "Ti", "Ti", "Ti", "Ti", "Ti", "Ti", "Ti", "C", "C", "C", "C", "C", "C", "C", "C", "C", "C", "C", "C", "C", "Ti", "Ti", "Ti", "Ti", "Ti", "Ti", "Ti", "Ti", "Ti", "Ti", "Ti", "Ti", "Ti", "Sn", "Sn", "Sn", "Sn", "Sn", "Sn", "Sn", "Sn", "Sn", "Sn", "Sn", "Sn", "Sn", "Ti", "Ti", "Ti", "Ti", "Ti", "Ti", "Ti", "Ti", "Ti", "Ti", "Ti", "Ti", "Ti", "C", "C", "C", "C", "C", "C", "C", "C", "C", "C", "C", "C", "C", "Ti", "Ti", "Ti", "Ti", "Ti", "Ti", "Ti", "Ti", "Ti", "Ti", "Ti", "Ti", "Ti", "Sn", "Sn", "Sn", "Sn", "Sn", "Sn", "Sn", "Sn", "Sn", "Sn", "Sn", "Sn", "Sn", "K", "K", "K", "K", "K", "K", "K", "K", "K", "K", "K", "K", "K", "K", "K", "K", "K", "K", "K", "K", "K", "K", "K", "K"], "positions_angstrom": [[-7.893, 6.38, 17.061], [-6.32, 9.113, 17.055], [0.003, 9.096, 17.046], [-4.725, 6.383, 17.056], [-3.143, 9.111, 17.053], [-3.162, 3.655, 17.054], [-1.583, 6.375, 17.028], [4.739, 6.367, 17.057], [0.004, 3.648, 17.073], [1.583, 6.374, 17.076], [-4.732, 11.836, 17.056], [-9.462, 9.122, 17.043], [3.166, 3.643, 17.031], [-7.889, 8.198, 15.98], [-6.308, 10.93, 15.973], [-6.31, 5.465, 15.99], [-4.732, 8.201, 15.985], [-3.153, 10.931, 15.98], [-3.156, 5.465, 15.973], [-1.575, 8.198, 15.972], [-1.577, 2.731, 15.994], [0.003, 5.463, 15.984], [1.581, 8.196, 15.983], [-11.043, 8.197, 15.984], [1.58, 2.736, 15.977], [3.159, 5.466, 15.978], [-6.309, 7.285, 14.852], [-4.731, 10.017, 14.848], [-4.736, 4.555, 14.848], [-3.159, 7.29, 14.842], [-1.573, 10.024, 14.849], [-1.574, 4.545, 14.849], [0.008, 7.283, 14.846], [-0.002, 1.824, 14.853], [1.575, 4.557, 14.85], [3.159, 7.286, 14.854], [-9.467, 7.286, 14.85], [-7.888, 10.018, 14.84], [4.742, 4.555, 14.843], [-7.888, 6.378, 12.526], [-6.309, 9.109, 12.525], [0.002, 9.11, 12.526], [-4.734, 6.376, 12.525], [-3.154, 9.111, 12.525], [-3.155, 3.644, 12.527], [-1.576, 6.376, 12.526], [4.735, 6.378, 12.526], [0.002, 3.643, 12.525], [1.582, 6.378, 12.525], [-4.731, 11.843, 12.525], [-9.468, 9.11, 12.526], [3.158, 3.644, 12.525], [-6.312, 7.289, 10.214], [-4.734, 10.022, 10.214], [-4.734, 4.556, 10.214], [-3.156, 7.289, 10.214], [-1.578, 10.022, 10.214], [-1.578, 4.556, 10.214], [0.0, 7.289, 10.214], [0.0, 1.822, 10.214], [1.578, 4.556, 10.214], [3.156, 7.289, 10.214], [-9.468, 7.289, 10.214], [-7.89, 10.022, 10.214], [4.734, 4.556, 10.214], [-7.891, 8.2, 9.098], [-6.312, 10.933, 9.098], [-6.312, 5.467, 9.098], [-4.734, 8.2, 9.098], [-3.156, 10.933, 9.098], [-3.156, 5.467, 9.098], [-1.578, 8.2, 9.098], [-1.578, 2.733, 9.098], [-0.0, 5.467, 9.098], [1.578, 8.2, 9.098], [6.312, 5.467, 9.098], [1.578, 2.733, 9.098], [3.156, 5.467, 9.098], [-7.89, 6.378, 7.999], [-6.312, 9.111, 7.999], [0.0, 9.111, 7.999], [-4.734, 6.378, 7.999], [-3.156, 9.111, 7.999], [-3.156, 3.644, 7.999], [-1.578, 6.378, 7.999], [4.734, 6.378, 7.999], [0.0, 3.644, 7.999], [1.578, 6.378, 7.999], [-4.734, 11.844, 7.999], [-9.468, 9.111, 7.999], [3.156, 3.644, 7.999], [-6.307, 7.286, 5.5], [-4.729, 10.019, 5.5], [-4.729, 4.552, 5.5], [-3.151, 7.286, 5.5], [-1.573, 10.019, 5.5], [-1.573, 4.552, 5.5], [0.005, 7.286, 5.5], [0.005, 1.819, 5.5], [1.583, 4.552, 5.5], [3.161, 7.286, 5.5], [-9.463, 7.286, 5.5], [-7.885, 10.019, 5.5], [4.739, 4.552, 5.5], [3.962, 7.847, 20.414], [8.864, 9.161, 20.419], [0.265, 10.609, 20.396], [5.316, 11.979, 20.416], [-3.446, 13.265, 20.408], [1.568, 14.668, 20.402], [6.431, 8.585, 24.432], [5.086, 4.489, 24.397], [2.76, 11.32, 24.398], [1.423, 7.234, 24.431], [-0.933, 14.043, 24.415], [-2.268, 9.965, 24.418], [3.929, 7.859, 28.258], [8.926, 9.226, 28.258], [0.247, 10.592, 28.258], [5.244, 11.959, 28.258], [-3.435, 13.325, 28.258], [1.562, 14.692, 28.258], [6.428, 8.542, 32.007], [5.112, 4.442, 32.007], [2.745, 11.276, 32.007], [1.43, 7.176, 32.007], [-0.937, 14.009, 32.007], [-2.252, 9.909, 32.007]]}, "work_of_adhesion_is_capped": "The calculated work to part is larger than the metal's own work of cohesion, so the work of adhesion is the latter. The work to part is the interface's, and a margin of under about 0.1 J/m² doesn't settle which would break first.", "notes_on_the_results": {"known_limit": "The work to part is the strained film's, while the metal's surface energy is the unstrained one. The contact angle, the cap on the work of adhesion and any interface energy therefore mix the two, and may be biased where the strain changes the film's area by over 5%, as it does in this cell. The size of that bias wasn't calculated. "}, "run_times": ["search of a film's placings with PET-MAD (128 atoms): 58 s on 16 vCPUs (AMD EPYC).", "r²SCAN+rVV10 relaxation of a slab, 5 runs (24 to 128 atoms): 23 to 361 s each on 16 vCPUs (AMD EPYC)."]}